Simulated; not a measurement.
{"material": "amorphous SiO₂/largely crystalline HfO₂ with an oxide layer of 75% Pm and 25% Ce", "family": "dipole layers between amorphous silica and largely crystalline hafnia", "design": {"dopant": "Ce", "codopant": "Pm", "share": 75}, "added_cations_1e14_per_cm2": {"Ce": 1.81, "Pm": 5.44}, "method": "Learned potentials made this structure. NEP89 quenched the two films, and PET-MAD relaxed them, and then, with every mass set to 25 u, melted the middle of the stack at 5000 K, held it at 3200 K for 4.5 ps, cooled it to 1400 K in 9 ps and then to 100 K, and relaxed it. r²SCAN in our DFT code at 500 eV (PAW, Γ point, dipole correction) then relaxed it for up to 12 steps, towards 0.12 eV/Å. Atoms tagged 0 stayed where the potentials put them, and those tagged 2 moved as one body. The undoped stacks' and crystalline oxides' values were calculated beforehand in our DFT code, with the same PAW files. A threshold shift is the vacuum step of a blank, which is the same stack with a layer of HfO₂, less this stack's. The learned potential is poor for open 4f shells, so it melted La in place of Pm, and only the DFT relaxation tells the two apart. There Pm is trivalent, with its 4f electrons held in the core, so their levels are left out of the gap.", "check_against_measurements": "This method missed its check: for six elements, differences between mean shifts were 0.32 V off, where 0.25 was allowed and predicting no change gives 0.44. That supports a large change's direction, and not its size. The other quantities are unchecked. No measured shift was compared for Ce. No measured shift was compared for Pm.", "limits": "There is no silicon channel, gate metal or fixed charge, and the layer was put at the interface by hand. The potentials have no explicit long-range electrostatics. PET-MAD's energies favour large dipoles more than r²SCAN's do, so it probably exaggerates differences between layers. The slab's free faces can set its gap. The melt's height is fixed by an assumed volume for each oxide, which the added thickness mostly repeats.", "note": "This is one small glass. Its step scatters from glass to glass by 0.6 to 1.2 V, depending on the layer, so only the mean of many is a prediction. A state's shares are as our DFT code divides it among the atoms, and another division would give other shares.", "caution": "Some of these results are doubtful; see the notes after them.", "zero_of_the_shifts": "The blank only adds HfO₂ to HfO₂, which should shift nothing, yet its vacuum step lies 0.26 ± 0.05 V from that of the stack with no layer, for an unknown cause. So the zero of these shifts is unsure by about that much, and those from the blank were mostly more negative than the measured ones.", "threshold_shift_of_all_cells_V": {"mean": -0.546, "standard_error": 0.064, "cells": 127, "mean_from_the_stack_with_no_layer": -0.279}, "r2SCAN": {"vacuum_step_hafnia_less_silica_eV": -2.166, "slab_gap_eV": 1.248, "highest_filled_state_shares": {"Si": 0.03, "O": 0.95, "Hf": 0.0, "Pm": 0.02, "Ce": 0.0}, "lowest_empty_state_shares": {"Si": 0.0, "O": 0.03, "Hf": 0.0, "Pm": 0.0, "Ce": 0.96}, "threshold_shift_V": 0.074, "largest_force_left_eV_per_angstrom": 0.095, "dopants": {"Ce": {"effective_coordination_number": 4.67, "oxygen_bond_angstrom": 2.229, "share_of_its_oxygens_on_Si": 0.2, "share_of_its_oxygens_on_Hf": 0.8}, "Pm": {"effective_coordination_number": 5.49, "oxygen_bond_angstrom": 2.367, "share_of_its_oxygens_on_Si": 0.5, "share_of_its_oxygens_on_Hf": 0.57}}, "Si_O_Si_bridges": 40, "oxygens_on_one_Si": 16, "O_O_bonds": 0}, "structure_from_the_learned_potentials": {"cell_angstrom": [10.5, 10.5, 29.0], "elements": "Si O Si Si Si O O O O Si O O Si O O O O O Si O O Si O O Si Si O Si O Si O O O O Si O O Si O Si O O O Si Si O Si Si Si O Si O O O Si O O O O O O O O Si O O O O O Si O O O Hf Hf Hf Hf Hf Hf O Hf O Hf O O O O O Hf Hf O O O O Hf O O O Hf O O O O O Hf O O O O Hf Hf Hf Hf O O O O O O O O Hf O Hf O O O Hf O O O O Hf O O O O Hf O Hf O O Hf O O Pm O O O O O O Pm O Ce Pm O O O Pm O Pm Pm Ce O", "tags": "111101100011101111100011001001100010010001111001001111000110010000110111121221211111212122211222211112121211212212112211112112211122112222221222111111111111111111111", "positions_angstrom": [[9.658, 7.556, 11.602], [7.646, 10.301, 11.461], [6.332, 9.427, 10.982], [2.685, 7.921, 9.135], [8.864, 7.868, 6.179], [9.638, 1.783, 11.572], [0.592, 3.68, 12.21], [5.533, 2.681, 6.517], [7.373, 4.471, 5.877], [2.384, 2.802, 8.732], [0.388, 6.4, 11.882], [2.259, 7.68, 10.666], [4.551, 4.895, 11.647], [10.433, 10.126, 8.408], [3.264, 9.43, 9.109], [8.496, 1.288, 9.468], [9.448, 7.884, 10.013], [3.294, 1.638, 9.492], [8.055, 7.509, 9.247], [9.747, 3.645, 5.228], [7.304, 3.575, 8.321], [9.928, 2.061, 5.608], [7.223, 7.608, 19.073], [7.626, 4.707, 15.272], [4.35, 5.27, 8.637], [6.373, 3.944, 7.027], [2.297, 7.488, 13.357], [0.784, 9.171, 7.396], [3.167, 4.187, 8.518], [0.358, 1.154, 16.525], [5.474, 5.582, 12.751], [6.188, 0.344, 5.498], [8.029, 0.079, 7.343], [1.421, 7.861, 8.081], [10.49, 3.04, 10.877], [2.064, 2.247, 7.269], [4.922, 0.519, 7.851], [5.639, 2.288, 12.518], [10.311, 8.581, 6.258], [8.949, 4.845, 6.01], [3.718, 6.763, 8.716], [2.981, 5.427, 11.848], [5.635, 8.623, 12.159], [8.5, 4.552, 8.882], [4.159, 0.278, 9.23], [1.906, 10.106, 6.712], [2.13, 1.106, 6.136], [8.175, 1.262, 11.053], [5.07, 1.144, 6.35], [5.334, 5.141, 7.368], [7.746, 6.315, 15.686], [8.389, 6.684, 12.056], [5.311, 0.019, 10.317], [7.789, 5.912, 9.367], [7.746, 10.481, 5.738], [3.649, 1.097, 5.552], [9.071, 6.394, 5.504], [5.033, 5.06, 10.099], [4.494, 3.265, 11.895], [9.815, 1.931, 7.237], [0.899, 1.515, 5.137], [5.902, 2.767, 14.071], [9.45, 4.824, 7.566], [9.256, 0.728, 8.176], [8.181, 7.773, 7.664], [7.981, 8.925, 5.298], [9.301, 1.512, 16.267], [9.298, 3.985, 10.195], [8.751, 1.072, 5.02], [1.992, 6.746, 11.954], [6.836, 8.395, 9.817], [1.054, 2.852, 9.67], [3.616, 4.745, 15.042], [7.132, 9.086, 23.55], [9.207, 7.576, 18.561], [8.882, 6.502, 22.451], [5.379, 1.251, 22.449], [3.805, 4.901, 19.742], [5.38, 6.5, 22.452], [0.046, 4.435, 14.811], [6.998, 5.242, 19.686], [0.138, 3.339, 18.782], [7.881, 0.086, 16.602], [3.228, 8.92, 18.379], [1.879, 10.381, 23.92], [8.975, 8.887, 20.172], [0.135, 5.094, 21.972], [7.742, 3.559, 18.778], [0.131, 9.089, 23.551], [1.88, 6.501, 22.456], [0.127, 10.343, 21.967], [0.258, 6.053, 18.132], [1.87, 0.865, 20.274], [3.628, 10.338, 21.965], [0.131, 3.837, 23.553], [7.132, 2.364, 22.161], [1.878, 2.687, 23.976], [5.29, 6.267, 20.316], [2.022, 2.38, 18.638], [3.449, 6.138, 18.122], [5.882, 5.155, 17.888], [8.882, 7.938, 23.978], [9.005, 9.005, 17.051], [5.38, 10.379, 23.922], [5.296, 0.797, 14.871], [0.132, 7.619, 22.161], [1.902, 8.171, 16.332], [4.469, 9.395, 15.684], [8.878, 10.38, 23.926], [3.771, 10.246, 19.865], [8.882, 1.251, 22.451], [3.631, 9.087, 23.549], [2.864, 10.1, 16.542], [1.88, 7.941, 23.98], [0.542, 8.582, 19.015], [1.924, 6.312, 20.254], [7.132, 10.337, 21.965], [3.63, 7.613, 22.164], [5.22, 8.908, 20.018], [9.0, 5.954, 20.155], [3.48, 0.862, 18.145], [7.097, 9.604, 20.049], [0.13, 2.371, 22.158], [10.433, 10.35, 19.892], [2.13, 3.733, 20.162], [7.132, 7.614, 22.162], [8.878, 5.129, 23.923], [1.886, 7.348, 18.161], [6.835, 10.485, 18.281], [3.417, 1.264, 15.381], [5.381, 2.687, 23.975], [3.627, 5.086, 21.969], [0.407, 4.944, 19.923], [5.358, 0.961, 20.324], [7.128, 5.088, 21.967], [3.63, 2.364, 22.162], [5.378, 5.128, 23.925], [3.629, 3.835, 23.553], [8.882, 2.688, 23.978], [1.878, 1.253, 22.447], [5.075, 0.82, 12.87], [5.381, 7.938, 23.976], [7.131, 3.835, 23.551], [1.88, 5.13, 23.932], [5.509, 3.777, 20.18], [9.491, 4.038, 16.869], [0.973, 0.051, 15.527], [1.226, 2.538, 16.534], [8.857, 6.917, 14.711], [8.82, 0.911, 20.298], [10.101, 8.788, 12.52], [6.213, 1.856, 16.482], [4.744, 7.555, 13.793], [3.737, 3.413, 18.208], [5.359, 4.257, 15.837], [5.289, 7.569, 17.868], [6.198, 6.823, 15.639], [0.626, 0.655, 18.056], [7.047, 2.33, 11.642], [0.224, 8.311, 14.599], [6.97, 10.116, 15.012], [1.918, 3.377, 14.218], [8.942, 4.844, 13.075], [5.925, 2.36, 18.651], [8.358, 6.231, 17.193]]}, "structure_after_r2SCAN": {"cell_angstrom": [10.5, 10.5, 29.0], "elements": "Si O Si Si Si O O O O Si O O Si O O O O O Si O O Si O O Si Si O Si O Si O O O O Si O O Si O Si O O O Si Si O Si Si Si O Si O O O Si O O O O O O O O Si O O O O O Si O O O Hf Hf Hf Hf Hf Hf O Hf O Hf O O O O O Hf Hf O O O O Hf O O O Hf O O O O O Hf O O O O Hf Hf Hf Hf O O O O O O O O Hf O Hf O O O Hf O O O O Hf O O O O Hf O Hf O O Hf O O Pm O O O O O O Pm O Ce Pm O O O Pm O Pm Pm Ce O", "tags": "111101100011101111100011001001100010010001111001001111000110010000110111121221211111212122211222211112121211212212112211112112211122112222221222111111111111111111111", "positions_angstrom": [[9.72, 7.697, 11.616], [7.669, 10.366, 11.465], [6.361, 9.471, 10.999], [2.699, 7.937, 9.106], [8.864, 7.868, 6.179], [9.641, 1.838, 11.581], [0.673, 3.718, 12.148], [5.533, 2.681, 6.517], [7.373, 4.471, 5.877], [2.384, 2.802, 8.732], [0.472, 6.516, 11.967], [2.298, 7.687, 10.642], [4.572, 4.973, 11.651], [10.433, 10.126, 8.408], [3.264, 9.447, 9.096], [8.536, 1.325, 9.455], [9.497, 7.916, 10.006], [3.304, 1.651, 9.504], [8.088, 7.528, 9.262], [9.747, 3.645, 5.228], [7.304, 3.575, 8.321], [9.928, 2.061, 5.608], [7.738, 7.818, 18.768], [8.039, 4.812, 15.118], [4.35, 5.27, 8.637], [6.373, 3.944, 7.027], [2.52, 7.581, 13.309], [0.784, 9.171, 7.396], [3.167, 4.187, 8.518], [0.84, 1.343, 16.225], [5.481, 5.712, 12.721], [6.188, 0.344, 5.498], [8.029, 0.079, 7.343], [1.421, 7.861, 8.081], [10.5, 3.06, 10.855], [2.064, 2.247, 7.269], [4.922, 0.519, 7.851], [5.753, 2.409, 12.433], [10.311, 8.581, 6.258], [8.949, 4.845, 6.01], [3.718, 6.763, 8.716], [2.969, 5.411, 11.884], [5.672, 8.719, 12.218], [8.497, 4.567, 8.882], [4.165, 0.287, 9.231], [1.906, 10.106, 6.712], [2.13, 1.106, 6.136], [8.193, 1.317, 11.022], [5.07, 1.144, 6.35], [5.334, 5.141, 7.368], [8.14, 6.408, 15.573], [8.481, 6.817, 12.103], [5.319, 0.022, 10.311], [7.804, 5.932, 9.38], [7.746, 10.481, 5.738], [3.649, 1.097, 5.552], [9.071, 6.394, 5.504], [5.033, 5.076, 10.102], [4.499, 3.352, 11.973], [9.815, 1.931, 7.237], [0.899, 1.515, 5.137], [6.178, 2.905, 13.938], [9.45, 4.824, 7.566], [9.256, 0.728, 8.176], [8.181, 7.773, 7.664], [7.981, 8.925, 5.298], [9.774, 1.747, 16.07], [9.326, 4.032, 10.196], [8.751, 1.072, 5.02], [2.086, 6.813, 11.957], [6.881, 8.418, 9.86], [1.043, 2.837, 9.644], [3.926, 4.864, 14.932], [7.68, 9.226, 23.258], [9.724, 7.731, 18.293], [9.43, 6.642, 22.159], [5.927, 1.391, 22.156], [4.383, 5.032, 19.424], [5.927, 6.64, 22.16], [0.498, 4.706, 14.676], [7.564, 5.418, 19.359], [0.681, 3.468, 18.5], [8.431, 0.227, 16.336], [3.707, 9.005, 18.171], [2.426, 10.521, 23.627], [9.506, 9.05, 19.89], [0.682, 5.234, 21.679], [8.312, 3.75, 18.474], [0.679, 9.229, 23.258], [2.427, 6.641, 22.163], [0.675, 10.483, 21.674], [0.747, 6.16, 17.846], [2.395, 1.026, 19.988], [4.176, 10.478, 21.672], [0.679, 3.977, 23.26], [7.679, 2.504, 21.868], [2.426, 2.827, 23.684], [5.825, 6.436, 20.01], [2.576, 2.53, 18.324], [3.968, 6.27, 17.811], [6.333, 5.293, 17.678], [9.43, 8.078, 23.685], [9.565, 9.136, 16.729], [5.927, 10.519, 23.629], [5.693, 0.875, 14.751], [0.679, 7.759, 21.868], [2.321, 8.302, 16.086], [4.918, 9.445, 15.574], [9.426, 10.52, 23.633], [4.29, 10.382, 19.594], [9.429, 1.391, 22.158], [4.179, 9.227, 23.257], [3.268, 10.199, 16.352], [2.428, 8.081, 23.687], [1.056, 8.715, 18.745], [2.452, 6.446, 19.958], [7.68, 10.477, 21.673], [4.177, 7.753, 21.871], [5.746, 9.051, 19.713], [9.545, 6.136, 19.894], [4.011, 0.975, 17.911], [7.618, 9.749, 19.76], [0.678, 2.511, 21.865], [10.974, 10.504, 19.599], [2.697, 3.879, 19.837], [7.679, 7.754, 21.869], [9.425, 5.269, 23.63], [2.378, 7.448, 17.885], [7.411, 10.668, 18.006], [3.823, 1.32, 15.269], [5.928, 2.827, 23.682], [4.174, 5.226, 21.677], [0.947, 5.071, 19.639], [5.904, 1.079, 20.046], [7.676, 5.228, 21.674], [4.177, 2.504, 21.869], [5.926, 5.268, 23.632], [4.177, 3.975, 23.26], [9.43, 2.828, 23.686], [2.425, 1.393, 22.154], [5.261, 0.932, 12.811], [5.928, 8.078, 23.683], [7.678, 3.975, 23.258], [2.428, 5.27, 23.639], [6.081, 3.931, 19.918], [10.015, 4.217, 16.659], [1.354, 0.183, 15.237], [1.7, 2.727, 16.2], [9.299, 7.034, 14.667], [9.379, 1.08, 20.0], [10.266, 8.94, 12.451], [6.636, 2.039, 16.281], [4.895, 7.604, 13.83], [4.325, 3.531, 17.892], [5.697, 4.382, 15.677], [5.74, 7.717, 17.704], [6.592, 6.946, 15.518], [1.211, 0.796, 17.732], [7.051, 2.432, 11.441], [0.554, 8.498, 14.475], [7.422, 10.288, 14.815], [2.242, 3.636, 13.963], [9.343, 5.041, 13.057], [6.518, 2.488, 18.42], [8.772, 6.272, 17.086]]}, "notes_on_the_results": {"known_limit": "Where our DFT code holds a lanthanide's 4f shell in the core, it uses pslibrary's PAW files with an added f projector. That projector was set by agreement with VASP, so a repeat in VASP isn't wholly independent. "}, "run_times": ["melt and quench of 2 cells with the learned potential PET-MAD, 64 runs (165 atoms): 2,588 to 6,067 s each on 4 vCPUs (AMD EPYC, Intel Xeon).", "r²SCAN relaxation in our DFT code, 128 runs (165 atoms): 529 to 2,604 s each on 16 vCPUs (AMD EPYC, Intel Xeon).", "HSE06 single point in our DFT code, 4 runs (165 atoms): 817 to 1,322 s each on 16 vCPUs (AMD EPYC, Intel Xeon)."]}